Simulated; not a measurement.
{"formula": "Li4TaO5", "space_group": "I4/m", "property": "plasma frequency and Fermi velocity", "method": {"name": "r²SCAN", "program": "The DFT code and BoltzTraP2 26.3.1", "known_error": "In our tests on 28 metals, its plasma frequencies missed the measured ones by 13% in the median and were mostly too high, most of all in the magnets Fe and FeSn, at 1.7 and 2.6 times the measured."}, "notes": ["BoltzTraP2 interpolated the bands from 791 irreducible k-points. The sums over the Fermi surface are at 300 K, without spin–orbit coupling. The plasma frequency is Drude's, unscreened. All electrons are taken to have one mean free path λ, which isn't calculated. Correlations that make electrons heavier are left out.", "These are the figures of the magnetic order that is given, and can change much with that order.", "The remaining notes are on the crystal's structure and ground state.", "Without a U, r²SCAN can turn an insulating oxide or halide with moments into a metal.", "r²SCAN can give a metal moments that are too large, or that the real one lacks, and can choose the wrong order."], "caution": "Some of these results are doubtful; see the notes after them.", "values": {"plasma_frequency_eV": 0.95, "rms_fermi_velocity_1e5_m_per_s": 1.45, "resistivity_times_mean_free_path_1e-16_ohm_m2": 87.2, "lowest_plasma_frequency_eV": 0.61, "highest_plasma_frequency_eV": 1.08, "resistivity_times_mean_free_path_along_best_axis_1e-16_ohm_m2": 71.2, "resistivity_times_mean_free_path_along_worst_axis_1e-16_ohm_m2": 158, "spin_polarisation_of_current_percent": -100}, "structure": {"cell": {"a": 6.656, "c": 4.074}, "sites": [["Li", "8h", 0.1875, 0.4229, 0], ["Ta", "2a", 0, 0, 0], ["O", "2b", 0, 0, 0.5], ["O", "8h", 0.0838, 0.7176, 0]], "relaxed_in": "r²SCAN", "starting_structure": "a calculated one from the Alexandria database"}, "ground_state": {"method": "r²SCAN", "program": "dft", "energy_above_hull_meV_per_atom": 110, "magnetic_order": "ferromagnetic"}, "notes_on_the_results": {"notes": ["The plasma frequency is 1.08 eV in the ab plane and 0.61 along c, with a root mean square of 0.95.", "The resistivity times λ is 71.2 × 10⁻¹⁶ Ω m² in the ab plane and 158 along c, with a harmonic mean of 87.2.", "The mean plasma frequency is 0.00 eV for the majority spin and 0.95 eV for the minority spin, which add in squares. In these sums the two spins have 0.00 and 0.15 states per eV and atom. With one relaxation time, the current's spin polarisation is 100%, in favour of the minority spin.", "In this method it has few carriers, whose number rests on a slight overlap of the bands, so these figures are only rough."]}, "run_times": {"this_property": ["r²SCAN single point with band energies, 5 runs (10 atoms, 1,280 k-points, spin-polarised): from 8 s (bands at 320 k-points) to 17 s (bands at 791 k-points) on 16 vCPUs (AMD EPYC), summing to 62 s.", "BoltzTraP2, band interpolation and Boltzmann transport, 3 runs (10 atoms, 7 bands): from 5 s (125 irreducible k-points) to 8 s (791 irreducible k-points) on 4 vCPUs (Intel Xeon), summing to 18 s.", "Together these used 18 vCPU-minutes."]}}